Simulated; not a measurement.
{"formula": "Fe2N", "space_group": "P-1", "property": "electric field gradients and quadrupole couplings", "method": {"name": "r²SCAN", "program": "dft", "known_error": "In our tests on 74 crystals, none a known magnet or with a U, 83 quadrupole couplings lay typically 10% from the measured ones, but small ones can be far off, and in four salts with nearly degenerate d orbitals Fe's Mössbauer splittings were mostly 1.6 to 3 times too large."}, "notes": ["The gradients are for atoms at rest. Vzz is the tensor's principal value of largest size. A coupling is the size of eQVzz/h, for the isotope's tabulated quadrupole moment Q (Stone, IAEA, INDC(NDS)-0833, 2021). A site's number counts its element's sites in the structure's order.", "The gradients are those of the magnetic state, whose order, uneven filling of the orbitals or slight distortion can give a site a gradient or an asymmetry that the structure's symmetry forbids. Where it makes a site's atoms differ, the largest is given. An NQR line leaves out the hyperfine field of that order, which would split it.", "The remaining notes are on the crystal's structure and ground state.", "r²SCAN can give a metal moments that are too large, or that the real one lacks, and can choose the wrong order."], "caution": "Some of these results are doubtful; see the notes after them.", "values": {"sites": {"Fe1": {"Vzz_1e21_V_per_m2": 2.98, "asymmetry": 0.25}, "Fe2": {"Vzz_1e21_V_per_m2": 4.16, "asymmetry": 0.76}, "Fe3": {"Vzz_1e21_V_per_m2": 5.14, "asymmetry": 0.2}, "Fe4": {"Vzz_1e21_V_per_m2": 3.08, "asymmetry": 0.68}, "N1": {"Vzz_1e21_V_per_m2": -0.71, "asymmetry": 0.43, "Vzz_axis": "along b", "isotope": "14N", "quadrupole_coupling_size_MHz": 0.351, "highest_NQR_line_MHz": 0.301}, "N2": {"Vzz_1e21_V_per_m2": 0.87, "asymmetry": 0.4, "Vzz_axis": "at 83° to its shortest bond (to Fe)", "isotope": "14N", "quadrupole_coupling_size_MHz": 0.429, "highest_NQR_line_MHz": 0.365}}}, "structure": {"cell": {"a": 4.421, "b": 4.931, "c": 5.632, "alpha": 87.57, "beta": 89.12, "gamma": 89.86}, "sites": [["Fe", "2i", 0.2328, 0.0753, 0.1154], ["Fe", "2i", 0.239, 0.612, 0.8837], ["Fe", "2i", 0.2585, 0.5782, 0.3836], ["Fe", "2i", 0.2645, 0.073, 0.6258], ["N", "2i", 0.0036, 0.2587, 0.3777], ["N", "2i", 0.4965, 0.7352, 0.1419]], "relaxed_in": "r²SCAN", "starting_structure": "a calculated one from the Materials Project"}, "ground_state": {"method": "r²SCAN", "program": "dft", "energy_above_hull_meV_per_atom": 88, "magnetic_order": "ferrimagnetic"}, "notes_on_the_results": {"notes": ["By Löwdin's projections, N1's p orbital along the axis of Vzz holds 1.49 electrons, and the two across it 1.47 each on average; N2's p orbital along the axis of Vzz holds 1.48 electrons, and the two across it 1.49 each on average. These counts move charge from anions to cations, so they compare only between sites with like neighbours, and to about 0.03 electron. In our tests an imbalance of under 0.2 electron followed the gradient poorly.", "At Fe1, Fe2, Fe3 and Fe4, a coarser mesh of k-points may change the gradient by up to a quarter, or by 0.04 × 10²¹ V/m² where it is small.", "The remaining notes are on the crystal's structure and ground state.", "The crystal's relaxation began in space group Pbcn with 12 atoms in the primitive cell, and didn't keep that symmetry."]}, "run_times": {"this_property": ["r²SCAN single point with electric field gradients, 2 runs (12 atoms, spin-polarised): 80 s (720 k-points) and 2.5 min (1,540 k-points) on 16 vCPUs (AMD EPYC).", "r²SCAN single point (12 atoms, 720 k-points, spin-polarised): 1.9 min on 16 vCPUs (AMD EPYC).", "Together these used 93 vCPU-minutes."]}}